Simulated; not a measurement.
{"formula": "CaCoP4O12", "space_group": "C2/c", "property": "Bader charges", "method": {"name": "r²SCAN+U (U = 2.3 eV on Co), with Bader's analysis of the density", "program": "our DFT code", "known_error": "In our tests on over 100 crystals, our DFT code's and VASP's mean charges of an element differed by 0.01 e in the median, and by about 0.3 e at most, in perchlorates, where our DFT code's match a calculation with all the electrons."}, "notes": ["Sites are numbered by element in the order of the structure's list, and are given only where an element's atoms differ by 0.05 e or more.", "A Bader charge is not an oxidation state: in a salt it's usually smaller, and in an alloy it also counts how the atoms share the space.", "Our own script averages the atoms' charges, and gives any maximum of the density on a bond between two like atoms of a non-metal or metalloid to those atoms.", "The remaining notes are on the crystal's structure and ground state.", "In our tests on oxides, the gap in r²SCAN with a U missed measured ones by 0.5 eV on average, and was about as often too wide as too narrow.", "r²SCAN+U can choose the wrong magnetic order, or give one to a crystal that really has none."], "values": {"mean_charges_e": {"Ca": 1.68, "Co": 1.53, "P": 3.88, "O": -1.56}, "charges_of_unlike_sites_e": {"O1": -1.54, "O2": -1.55, "O3": -1.6, "O4": -1.61, "O5": -1.54, "O6": -1.53}, "mean_basin_volumes_Å3": {"Ca": 11.8, "Co": 9.2, "P": 2.9, "O": 16.3}}, "structure": {"cell": {"a": 12.231, "b": 8.715, "c": 9.918, "beta": 118.65}, "sites": [["Ca", "4e", 0, 0.5499, 0.25], ["Co", "4c", 0.25, 0.25, 0], ["P", "8f", 0.0029, 0.2206, 0.471], ["P", "8f", 0.1916, 0.0025, 0.6965], ["O", "8f", 0.0392, 0.3607, 0.4199], ["O", "8f", 0.0558, 0.2376, 0.9264], ["O", "8f", 0.0868, 0.1191, 0.1761], ["O", "8f", 0.1228, 0.1128, 0.5512], ["O", "8f", 0.2111, 0.4193, 0.8274], ["O", "8f", 0.233, 0.0855, 0.8424]], "relaxed_in": "r²SCAN+U (U = 2.3 eV on Co)", "starting_structure": "a calculated one from the Materials Project"}, "ground_state": {"method": "r²SCAN+U", "program": "our DFT code", "energy_above_hull_meV_per_atom": 0, "magnetic_order": "antiferromagnetic"}, "run_times": {"this_property": ["Our DFT code, r²SCAN+U single point with Bader charges (36 atoms, 84 k-points, spin-polarised): 2.1 min on 16 vCPUs (AMD EPYC)."]}}